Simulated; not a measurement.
{"property": "formation energy and charge levels of a defect in a 2D semiconductor or insulator", "host": "monolayer h-BN (honeycomb)", "formula": "BN", "defect": "an adatom of Se", "symbol": "Se_ad", "series": ["Adatoms on monolayer h-BN, with what is put in changing", "Monolayers with Se as an adatom, with the host changing"], "method": "Plane-wave PAW DFT in our DFT code, on a free-standing monolayer that repeats only in its plane, with no symmetry and no vibrations. r²SCAN+rVV10 made 75 rough relaxations in a cell of 50 sites at one k-point, from different sites, remade bonds, random moves and net spins, and from the lowest neutral shapes among 120 relaxations in the learned potential PET-MAD and in another. r²SCAN+rVV10 relaxed the lowest few at each charge in the main cell of 162 sites at Γ, and HSE06, which has no dispersion here, relaxed the lowest few of those, and each charge's shape at the next. r²SCAN+rVV10 also tried HSE06's lowest. rev-vdW-DF2 relaxed only r²SCAN+rVV10's lowest, or failing that HSE06's. Each of these three functionals has its own lattice, which is held. Forces were brought under 0.025 eV/Å. The charges from −2 to +2 were tried. The screened hybrid is a single point on HSE06's structure. It is r²SCAN with a share of exact exchange that follows the sheet's calculated screening, from 18% at short range to 100% at long range. Spin–orbit coupling is only in the values that name it, which are single points with any moment along the normal. Each listed charge's lowest state in the main cell was tested by our DFT code's search for lower electronic states. A charged cell is corrected to a lone defect by our own form of the dielectric-slab correction (after Komsa and others, Phys. Rev. X 4, 031044), with r²SCAN+rVV10's static polarisabilities and the far atoms' potentials.", "lab_check_and_known_error": "This kind missed its lab check for levels, sites and ionisation energies, and passed it for the type of doping. The levels were measured by tunnelling in Mo and W dichalcogenides on substrates, while these sheets are free, and are themselves uncertain by 0.1 to 0.35 eV. With spin–orbit shifts added, HSE06's one-electron levels missed 21 measured depths by 0.30 eV on average (14% of the gap, against a mark of 10%), mostly by being shallower, and ordered 87% of clearly different pairs rightly. Its charge transition levels missed 12 by 0.29 eV (15%), the screened hybrid's by 0.27 (14%), and both ordered only 55% rightly. HSE06 had the measured type of doping in 24 of 26 cases, and the site, shape or spin in 10 of 14, some of them measured on thicker crystals, and two hosts' ionisation energies missed by 3% on average. Before doubtful measurements were set aside those were 25 of 29, 10 of 15 and, for three hosts, 6%. No formation energy was checked against a measurement. In r²SCAN+rVV10, and mostly in Mo and W dichalcogenides, a cell about twice as large moved formation energies and levels by 0.02 eV on average (under 1% of the mean energy or gap), though a shallow carrier's can move by 0.2. In that functional VASP repeated 49 formation energies to 0.02 eV on average (0.7% of their mean size), and 99 levels to under 0.01 eV (0.3% of the gap). In 59 cases from across this kind, a search with three times the starts found an HSE06 state that was over 0.1 eV lower (4% of a typical gap) at 10 of 195 charges, by up to 0.85 eV, though at none in a Mo or W dichalcogenide.", "definitions": "A defect counts as named while its guests stay near their sites and no other atom leaves its own by most of a bond. Other defects of the same atoms, such as swaps, weren't searched in full. Charge transition levels are thermodynamic, between the lowest shapes and spins found at each charge, and include the weakly screened energy of charging a sheet in vacuum. Of the band gaps, only the screened hybrid's and G₀W₀'s have that energy too, so a level just beyond another method's edge (a negative depth) can be inside a free sheet's gap. The screened hybrid's depths can be a few tenths of an eV too large, as its gap is mostly wider than G₀W₀'s and lacks spin–orbit coupling. A substrate or a dielectric would narrow the gap, and make donors and acceptors shallower. A carrier spreads over the cell if its mean weight on the outer half of the atoms is over 60% of that on all. A charge that is only such a carrier isn't counted, and a method that doesn't hold a charge has no value for its levels. A defect that is positive at mid-gap acts as a donor, and one that is negative as an acceptor, while a neutral one may still be a deep trap. There two charges are given where a level lies within 0.1 eV, and a neutral defect's spread carrier counts as given up. The screening length is 2π times the in-plane polarisability. One-electron levels are Kohn–Sham eigenvalues above that method's valence band, aligned by the far atoms with no charge correction. They're among the ten bands on either side of the last filled one, less those that spread over the cell. Without spin or spin–orbit coupling each holds two electrons. HSE06's solid reservoirs have r²SCAN+rVV10's cells, which are scaled to its own minimum unless they hold layers, chains or molecules. In a limit that is rich in one of the host's elements, the monolayer sets the other's, and no further compound is considered. A method in which the monolayer is unstable against its elements has no such limits. Heights count from the bent sheet, and nearest atoms are in Å from the defect's middle, with z along the normal. Moments are Hirshfeld's. A small v is a vacancy.", "notes": ["The bottom of this sheet's conduction band is a weakly bound state near the vacuum level, so depths from it are less sure.", "At the charge +2, HSE06 didn't hold a further hole at the defect.", "At the charge -2, HSE06 didn't hold a further electron at the defect."], "host_values": {"lattice_constants_Å": {"HSE06": [2.495], "r²SCAN+rVV10": [2.499], "rev-vdW-DF2": [2.509]}, "bonds_in_HSE06_Å": {"B–N": [1.44]}, "band_gap_eV": {"HSE06": 5.67, "screened hybrid": 7.72, "r²SCAN+rVV10": 5.21, "rev-vdW-DF2": 4.36, "r²SCAN+rVV10 with spin–orbit coupling": 5.21, "G₀W₀ from r²SCAN, on HSE06's structure": 7.34}, "valence_band_from_the_vacuum_eV": {"HSE06": -6.57, "screened hybrid": -7.85, "r²SCAN+rVV10": -6.04, "rev-vdW-DF2": -5.97, "r²SCAN+rVV10 with spin–orbit coupling": -6.04}, "static_screening_length_in_r²SCAN+rVV10_Å": 8.6, "formation_energy_eV_per_formula_unit": {"HSE06": -2.67, "r²SCAN+rVV10": -2.69, "rev-vdW-DF2": -2.55}}, "formation_energy_when_neutral_eV": {"from solid Se (P3_121)": {"HSE06": 2.15, "r²SCAN+rVV10": 2.23, "rev-vdW-DF2": 2.17}}, "energy_released_as_the_free_neutral_atom_joins_the_sheet_eV": {"HSE06": 0.22, "r²SCAN+rVV10": 0.47, "rev-vdW-DF2": 0.65}, "charge_with_the_Fermi_level_at_mid_gap": {"HSE06": "0", "screened hybrid": "0", "r²SCAN+rVV10": "0", "rev-vdW-DF2": "0"}, "charges_stable_within_the_gap": {"HSE06": [0, -1], "screened hybrid": [1, 0, -1]}, "charge_transition_levels": [{"transition": "(+1/0)", "from_the_vacuum_eV": {"HSE06": -6.65, "screened hybrid": -6.72}, "above_the_valence_band_eV": {"HSE06": -0.08, "screened hybrid": 1.12}, "below_the_conduction_band_eV": {"HSE06": 5.75, "screened hybrid": 6.6}}, {"transition": "(0/-1)", "from_the_vacuum_eV": {"HSE06": -2.84, "screened hybrid": -2.96, "r²SCAN+rVV10": -2.9, "rev-vdW-DF2": -2.98, "r²SCAN+rVV10 with spin–orbit coupling": -2.91}, "above_the_valence_band_eV": {"HSE06": 3.73, "screened hybrid": 4.88, "r²SCAN+rVV10": 3.14, "rev-vdW-DF2": 2.99, "r²SCAN+rVV10 with spin–orbit coupling": 3.13}, "below_the_conduction_band_eV": {"HSE06": 1.94, "screened hybrid": 2.84, "r²SCAN+rVV10": 2.07, "rev-vdW-DF2": 1.37, "r²SCAN+rVV10 with spin–orbit coupling": 2.07}}], "agreement_of_the_methods": "HSE06, r²SCAN+rVV10 and rev-vdW-DF2 agree on the sign of the formation energy from the elements, and span 0.08 eV, or 4% of the largest. HSE06, screened hybrid, r²SCAN+rVV10 and rev-vdW-DF2 agree on its charge at mid-gap. From the vacuum, the 2 functionals' (+1/0) levels span 0.07 eV, or 1% of HSE06's gap. From the vacuum, the 4 functionals' (0/-1) levels span 0.14 eV, or 2% of HSE06's gap.", "states": [{"charge": 1, "method": "HSE06", "net_spin_μB": 1, "structure": "One Se lies 2.23 Å from the sheet's middle plane, in line with a site of N along the normal, with 1 N at 1.95 Å. The sheet bends by 0.2 Å across the cell.", "largest_moments_μB": ["Se 0.85"], "Bader_charges_e": ["Se +0.43"], "one_electron_levels_in_the_gap_eV": {"HSE06": ["2.72: up, empty, 60% on Se, 25% on N, 15% on B", "5.19: up, empty, 68% on B, 26% on N, 6% on Se", "5.32: up, empty, 68% on B, 25% on N, 6% on Se", "5.40: up, empty, 70% on B, 24% on N, 6% on Se", "5.56: up, empty, 43% on B, 42% on N, 15% on Se", "0.26: down, empty, 80% on Se, 14% on N, 6% on B", "3.03: down, empty, 60% on Se, 24% on N, 16% on B", "5.22: down, empty, 68% on B, 26% on N, 6% on Se", "5.40 (×2): down, empty, 70% on B, 24% on N, 6% on Se", "5.59: down, empty, 44% on B, 43% on N, 13% on Se"]}, "charge_correction_eV": 0.93, "nearest_atoms": ["Se 0.00 0.00 2.47", "N 0.02 -0.01 0.52", "B -1.29 0.74 0.25", "B 1.32 0.75 0.24", "B 0.01 -1.52 0.24"]}, {"charge": 0, "method": "HSE06", "net_spin_μB": 0, "structure": "One Se lies 2.21 Å from the sheet's middle plane, in line with a site of N along the normal, with 1 N at 2.04 Å. The sheet bends by 0.3 Å across the cell.", "Bader_charges_e": ["Se -0.17"], "one_electron_levels_in_the_gap_eV": {"HSE06": ["0.97 (×2): filled, 79% on Se, 14% on N, 8% on B", "4.62: empty, 64% on Se, 22% on N, 14% on B"], "r²SCAN+rVV10 with spin–orbit coupling": ["0.79 (×2): filled", "1.00 (×2): filled", "3.64 (×2): empty"]}, "nearest_atoms": ["Se 0.00 0.00 2.48", "N 0.00 0.00 0.44", "B 1.28 0.74 0.31", "B -1.28 0.74 0.31", "B 0.00 -1.48 0.31"], "next_states_found": [{"higher_by_eV": {"HSE06": 0.19}, "net_spin_μB": 2, "structure": "One Se lies 3.45 Å from the sheet's middle plane, in line with a site of N along the normal, with 1 N at 3.44 Å and 3 B at 3.69, 3.75 and 3.77 Å. No covalent bond's length joins the Se to the sheet."}]}, {"charge": -1, "method": "HSE06", "net_spin_μB": 1, "structure": "One Se lies 2.60 Å from the sheet's middle plane, in line with a site of B along the normal, with 1 B at 2.24 Å. The sheet bends by 0.4 Å across the cell.", "largest_moments_μB": ["Se 0.92"], "Bader_charges_e": ["Se -0.61"], "one_electron_levels_in_the_gap_eV": {"HSE06": ["0.30: up, filled, 80% on N, 13% on B, 7% on Se", "0.41: up, filled, 84% on N, 15% on B", "1.35: up, filled, 79% on Se, 15% on N, 6% on B", "1.91: up, filled, 51% on Se, 32% on N, 16% on B", "2.28: up, filled, 89% on Se, 6% on N, 5% on B", "0.41 (×2): down, filled, 84% on N, 15% on B", "2.14: down, filled, 52% on Se, 30% on N, 18% on B", "2.62: down, filled, 89% on Se, 6% on N, 5% on B", "4.33: down, empty, 87% on Se, 7% on N, 6% on B"], "r²SCAN+rVV10 with spin–orbit coupling": ["0.29: filled", "0.41 (×2): filled", "0.43: filled", "1.27: filled", "1.81: filled", "2.00: filled", "2.24: filled", "2.52: filled", "3.43: empty"]}, "charge_correction_eV": 1.0, "nearest_atoms": ["Se 0.00 0.00 2.95", "B -0.17 0.10 0.73", "N 1.09 -0.63 0.34", "N -1.44 -0.62 0.34", "N -0.18 1.56 0.34"], "next_states_found": [{"higher_by_eV": {"HSE06": 0.27}, "net_spin_μB": 1, "structure": "One Se lies 3.00 Å from the sheet's middle plane, in line with a site of N along the normal, with 1 N at 3.07 Å and 3 B at 3.29, 3.31 and 3.33 Å. No covalent bond's length joins the Se to the sheet."}]}], "run_times": ["r²SCAN+rVV10 single point in our DFT code (50 atoms): 9 s on 4 vCPUs (AMD EPYC).", "r²SCAN+rVV10 rough relaxations of the search, up to eight in turn, in our DFT code, 16 runs (51 atoms): 36 to 1,260 s each on 4 vCPUs (AMD EPYC, Intel Xeon).", "relaxations with a learned potential, and not DFT (51 atoms): 11 s on one shared H100.", "relaxations with the learned potential PET-MAD, and not DFT (51 atoms): 69 s on 16 vCPUs (Intel Xeon).", "r²SCAN+rVV10 single point in our DFT code, 4 runs (162 to 163 atoms): 28 to 364 s each on 16 vCPUs (AMD EPYC, Intel Xeon).", "r²SCAN+rVV10 relaxation in our DFT code, 8 runs (163 atoms): 66 to 587 s each on 16 vCPUs (AMD EPYC, AMD EPYC 9755, Intel Xeon, Intel Xeon 6975P-C, Intel Xeon Platinum 8488C).", "HSE06 single point in our DFT code (162 atoms): 16 s on one H200.", "HSE06 relaxation in our DFT code, 5 runs (163 atoms): 332 to 1,699 s each on 16 vCPUs (AMD EPYC, AMD EPYC 9755, Intel Xeon).", "HSE06 relaxation in our DFT code, 3 runs (163 atoms): 21 to 69 s each on one H100.", "HSE06 search for a lower electronic state in our DFT code, 3 runs (163 atoms): 33 to 65 s each on one H100.", "screened hybrid single point in our DFT code (162 atoms): 33 s on one H200.", "screened hybrid single point with a search for a lower electronic state in our DFT code, 3 runs (163 atoms): 47 to 164 s each on one H100.", "rev-vdW-DF2 single point in our DFT code (162 atoms): 27 s on 16 vCPUs (AMD EPYC).", "rev-vdW-DF2 relaxation with a search for a lower electronic state in our DFT code, 3 runs (163 atoms): 91 to 262 s each on 16 vCPUs (AMD EPYC).", "r²SCAN+rVV10 search for a lower electronic state in our DFT code, 2 runs (163 atoms): 219 to 229 s each on 16 vCPUs (AMD EPYC, Intel Xeon).", "r²SCAN+rVV10 spin–orbit single point in our DFT code (162 atoms): 14 s on one H200.", "r²SCAN+rVV10 spin–orbit single point with a search for a lower electronic state in our DFT code, 2 runs (163 atoms): 13 to 38 s each on one H100."]}